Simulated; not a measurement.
{"formula": "CrB", "space_group": "Cmcm", "property": "Raman spectrum", "method": {"name": "harmonic modes at Γ, from force constants by displacements in r²SCAN", "program": "The DFT code, with our own scripts for the modes and their symmetries", "known_error": "In our tests on 8 metals, half of 23 measured Raman lines were met within 2.1%, but three were 13 to 15% off."}, "notes": ["Only a few kinds of bond are examined in naming a mode's motion, so it may also stretch others.", "The lines' areas aren't calculated.", "The magnetic order has less symmetry than the atoms, and the modes are averaged over its domains, so any splitting that it causes is left out.", "Scattering by magnons is left out.", "The k-points can move a metal's low modes far: in our tests a denser mesh raised one by half in one metal, and made a large imaginary one real in another.", "The remaining notes are on the crystal's structure and ground state.", "A real form can lie above another if it is made at high pressure or temperature. DFT can also misrank two forms, as r²SCAN puts rutile above anatase, and hcp Co above bcc.", "r²SCAN puts the magnetic metals Cr, Fe and Co too low in energy beside many of their compounds, so one that has been made can seem unstable, most of all where that element is among its competing phases."], "caution": "Some of these results are doubtful; see the notes after them.", "structure": {"cell": {"a": 2.905, "b": 7.815, "c": 2.912}, "sites": [["Cr", "4c", 0, 0.1453, 0.25], ["B", "4c", 0, 0.4351, 0.25]], "relaxed_in": "r²SCAN", "starting_structure": "a measured one from the Crystallography Open Database"}, "values": {"lines_allowed_by_symmetry": 6, "strongest_line_cm-1": null, "strongest_line_percent_of_area": null, "strongest_line_efficiency_1e-9_per_cm_per_sr": null, "total_efficiency_1e-9_per_cm_per_sr": null, "lines": [{"frequency_cm-1": 296, "symmetry": "B3g", "kinetic_energy_and_motion": "Cr 99%"}, {"frequency_cm-1": 311, "symmetry": "B1g", "kinetic_energy_and_motion": "Cr 99%"}, {"frequency_cm-1": 369, "symmetry": "Ag", "kinetic_energy_and_motion": "Cr 98%"}, {"frequency_cm-1": 592, "symmetry": "B1g", "kinetic_energy_and_motion": "B 99%"}, {"frequency_cm-1": 705, "symmetry": "Ag", "kinetic_energy_and_motion": "B 98%; stretches B–B"}, {"frequency_cm-1": 828, "symmetry": "B3g", "kinetic_energy_and_motion": "B 99%; stretches B–B"}], "optical_modes_by_where_symmetry_allows_them": {"Raman": "2Ag + 2B1g + 2B3g", "infrared": "B1u + B2u + B3u"}}, "ground_state": {"method": "r²SCAN", "program": "dft", "energy_above_hull_meV_per_atom": 7, "magnetic_order": "antiferromagnetic"}, "notes_on_the_results": {"notes": ["In r²SCAN the crystal has no gap, so any laser would be in resonance.", "Its harmonic spectrum, by frozen waves, isn't settled, since shifts of the atoms by about 0.003 Å changed the energy or the moments by more than harmonic forces allow. So its stability isn't known, and the same may have spoilt the numbers here.", "The remaining notes are on the crystal's structure and ground state.", "The crystal lies 7 meV per atom above another structure of this formula, one from the Materials Project in space group I4_1/amd.", "DFT often gives a metal weak moments that the real one lacks, so this one's may not be real."]}, "run_times": {"this_property": ["r²SCAN finite-difference Γ-point phonons with their ground state (8 atoms, 1,470 k-points, spin-polarised): 23 min on 16 vCPUs (AMD EPYC)."]}}